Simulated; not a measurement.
{"formula": "La2InAl5", "space_group": "Amm2", "property": "electric field gradients and quadrupole couplings", "method": {"name": "r²SCAN", "program": "dft", "known_error": "In our tests on 74 crystals, 83 quadrupole couplings of various elements lay typically 10% from the measured ones, and within 25% four times in five, though small ones can be far off."}, "notes": ["The gradients are for atoms at rest. Vzz is the tensor's principal value of largest size. A coupling is the size of eQVzz/h, for the isotope's tabulated quadrupole moment Q (Stone, IAEA, INDC(NDS)-0833, 2021). A site's number counts its element's sites in the structure's order.", "Spin–orbit coupling is left out, which can move the gradients at and beside In. In our tests it moved some heavy elements' by next to nothing, and Bi's in Bi₂Se₃ by over half."], "caution": "Some of these results are doubtful; see the notes after them.", "values": {"sites": {"La1": {"Vzz_1e21_V_per_m2": 0.96, "asymmetry": 0.25, "isotope": "139La", "quadrupole_coupling_size_MHz": 4.77, "highest_NQR_line_MHz": 1.02}, "La2": {"Vzz_1e21_V_per_m2": -0.72, "asymmetry": 0.07, "isotope": "139La", "quadrupole_coupling_size_MHz": 3.56, "highest_NQR_line_MHz": 0.763}, "In": {"Vzz_1e21_V_per_m2": -0.54, "asymmetry": 0.87, "isotope": "115In", "quadrupole_coupling_size_MHz": 10.1, "highest_NQR_line_MHz": 1.58}, "Al1": {"Vzz_1e21_V_per_m2": -0.58, "asymmetry": 0.27, "Vzz_axis": "along c", "isotope": "27Al", "quadrupole_coupling_size_MHz": 2.04, "highest_NQR_line_MHz": 0.605}, "Al2": {"Vzz_1e21_V_per_m2": 0.64, "asymmetry": 0.6, "Vzz_axis": "at 75° to its shortest bond (to Al)", "isotope": "27Al", "quadrupole_coupling_size_MHz": 2.26, "highest_NQR_line_MHz": 0.638}, "Al3": {"Vzz_1e21_V_per_m2": -0.58, "asymmetry": 0.61, "Vzz_axis": "at 28° to its shortest bond (to Al)", "isotope": "27Al", "quadrupole_coupling_size_MHz": 2.06, "highest_NQR_line_MHz": 0.582}}}, "structure": {"cell": {"a": 4.649, "b": 6.831, "c": 11.711}, "sites": [["La", "2a", 0, 0, 0], ["La", "2b", 0.5, 0, 0.3235], ["In", "2a", 0, 0, 0.5158], ["Al", "2b", 0.5, 0, 0.8018], ["Al", "4d", 0, 0.2023, 0.7351], ["Al", "4e", 0.5, 0.2056, 0.6004]], "relaxed_in": "r²SCAN", "starting_structure": "a calculated one from the Open Quantum Materials Database"}, "ground_state": {"method": "r²SCAN", "program": "dft", "energy_above_hull_meV_per_atom": 24, "magnetic_order": "none"}, "notes_on_the_results": {"notes": ["By Löwdin's projections, Al1's p orbital along the axis of Vzz holds 0.75 electrons, and the two across it 0.69 each on average; Al2's p orbital along the axis of Vzz holds 0.69 electrons, and the two across it 0.71 each on average; Al3's p orbital along the axis of Vzz holds 0.74 electrons, and the two across it 0.68 each on average. These counts move charge from anions to cations, so they compare only between sites with like neighbours, and to about 0.03 electron. In our tests an imbalance of under 0.2 electron followed the gradient poorly.", "At La1, La2 and In, a coarser mesh of k-points may change the gradient by up to a quarter, or by 0.04 × 10²¹ V/m² where it is small.", "Where the asymmetry is near 1, Vzz's sign and axis say little."]}, "run_times": {"this_property": ["r²SCAN single point with electric field gradients, 2 runs (8 atoms): 13 s (1,008 k-points) and 20 s (2,160 k-points) on 16 vCPUs (AMD EPYC).", "r²SCAN single point (8 atoms, 480 k-points): 24 s on 4 vCPUs (AMD EPYC).", "Together these used 10 vCPU-minutes."]}}